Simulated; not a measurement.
{"formula": "Sr(AsF6)2", "space_group": "Pm-3m", "property": "band gap", "method": {"name": "HSE06, without phonons or spin–orbit coupling, but for the values that name the coupling", "program": "dft"}, "values": {"band_gap_eV": 7.26, "gap_type": "direct", "valence_top_at": "Γ", "conduction_bottom_at": "Γ", "least_direct_gap_eV": 7.26, "band_gap_with_spin_orbit_eV": 7.26}, "structure": {"cell": {"a": 9.844}, "sites": [["Sr", "1a", 0, 0, 0], ["Sr", "3d", 0.5, 0, 0], ["As", "8g", 0.2521, 0.2521, 0.2521], ["F", "24m", 0.1288, 0.1288, 0.3034], ["F", "24m", 0.3639, 0.3639, 0.184]], "relaxed_in": "r²SCAN", "starting_structure": "a calculated one from the Materials Project"}, "ground_state": {"method": "r²SCAN", "program": "dft", "energy_above_hull_meV_per_atom": 93, "band_gap_eV": 5.78, "magnetic_order": "none"}, "notes_on_the_results": {"notes": ["Spin–orbit coupling doesn't change the gap in r²SCAN on this structure, and so is taken not to change HSE06's.", "The remaining notes are on the crystal's structure and ground state.", "The crystal lies 93 meV per atom above another structure of this formula, one built by analogy with a form of MnAs₂F₁₂, in space group I-42d."], "on_the_method": {"known_error": "In our tests on 19 halides to which it gave over 6 eV, HSE06 was 2 eV narrower than the measured gap on average."}}, "run_times": {"this_property": ["HSE06 single point (60 atoms, 2×2×2 k-mesh): 20 s on 32 vCPUs (Intel Xeon).", "r²SCAN+SOC single point with band energies (60 atoms, 3×3×3 k-mesh, with a search for the band edges over many further k-points): 33 s on 16 vCPUs (AMD EPYC).", "Together these used 19 vCPU-minutes.", "Of these, the runs added for a study of the band edges with spin–orbit coupling (methods run: r²SCAN+SOC) used 8.8 vCPU-minutes.", "A calculation may also rest on runs that weren't added for it."]}}